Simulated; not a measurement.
{"formula": "BiNbO4", "space_group": "Pnna", "property": "electronic permittivity and Born charges", "method": {"name": "HSE06 perturbation theory, with the ions held, on the structure from r²SCAN", "program": "dft", "known_error": "In our tests of HSE06 on 19 crystals without moments, the electronic permittivity was typically 2% from the measured one, and at worst 35% too low."}, "notes": ["The indices and the reflectance, at normal incidence, hold well below the gap and above the vibrations, and the polarisability is by Clausius and Mossotti's relation. A single permittivity is a mean over directions, and the single index and the reflectance follow from the mean electronic permittivity. The principal indices are listed lowest first, and the birefringence is their spread.", "Tensors have x along a and y in the plane of a and b, and a Born tensor is that of the atom at its site's listed position, with a row for each direction of the field. An element's sites are numbered in the structure's order.", "The structure's stability wasn't tested in HSE06.", "The values leave out spin–orbit coupling.", "The remaining notes are on the crystal's structure and ground state.", "With spin–orbit coupling a gap in r²SCAN is usually too narrow, so it needn't be nearer the real one than the gap without."], "values": {"electronic_permittivity": 5.18, "refractive_index": 2.28, "principal_refractive_indices": [2.245, 2.267, 2.313], "birefringence": 0.068, "reflectance_below_the_gap": 0.152, "electronic_polarisability_Å3_per_formula_unit": 11.7, "electronic_permittivity_tensor": [[5.04, 0, 0], [0, 5.35, 0], [0, 0, 5.14]], "born_charges_e": [{"site": "Bi", "mean": 4.47, "tensor": [[4.43, 0.13, 0], [0.6, 5.01, 0], [0, 0, 3.95]]}, {"site": "Nb", "mean": 7.18, "tensor": [[6.62, 0, 0], [0, 7.23, 0.43], [0, -0.45, 7.68]]}, {"site": "O1", "mean": -2.89, "tensor": [[-2.46, -0.45, -0.83], [-0.64, -3.91, 1.47], [-0.36, 1.33, -2.28]]}, {"site": "O2", "mean": -2.94, "tensor": [[-3.07, -0.38, 1.82], [-0.25, -2.21, 0.8], [1.98, 0.91, -3.53]]}]}, "structure": {"cell": {"a": 5.709, "b": 11.725, "c": 5.017}, "sites": [["Bi", "4c", 0.25, 0, 0.2183], ["Nb", "4d", 0.6514, 0.25, 0.25], ["O", "8e", 0.0826, 0.0985, 0.914], ["O", "8e", 0.1426, 0.6943, 0.0041]], "relaxed_in": "r²SCAN", "starting_structure": "a measured one from the Crystallography Open Database"}, "ground_state": {"method": "r²SCAN", "program": "dft", "energy_above_hull_meV_per_atom": 0, "magnetic_order": "none"}, "notes_on_the_results": {"notes": ["The field's k-mesh was a little too coarse. So the response is corrected by two thirds of the change that r²SCAN shows from that mesh to a converged one, since HSE06's electronic permittivity changed by about that share in our tests. Uncorrected, its mean is 5.04.", "The remaining notes are on the crystal's structure and ground state.", "Without spin–orbit coupling, a wide gap in r²SCAN of an oxide of Bi is typically within about 10% of the measured edge of absorption."]}, "run_times": {"this_property": ["HSE06 single point (24 atoms, 8 k-points): 51 s on 16 vCPUs (AMD EPYC).", "HSE06 DFPT permittivity and Born charges with their ground state (24 atoms, 8 k-points): 8.5 min on 16 vCPUs (Intel Xeon).", "r²SCAN DFPT permittivity and Born charges with their ground state, 2 runs (24 atoms): 91 s (8 k-points) and 5.8 min (24 k-points, 6×6×6 k-mesh for the field's response in a reduced basis) on 16 vCPUs (AMD EPYC).", "Together these used 4.4 vCPU-hours."]}}